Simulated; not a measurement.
{"formula": "YFe2", "space_group": "Fd-3m", "property": "relaxed structure and ground state", "method": {"name": "MS2", "program": "VASP 6.6.1", "in_general": "The crystal is relaxed with density functional theory in VASP, a plane-wave PAW code, using MS2, a meta-GGA functional, with spin. DFT starts from a learned potential's guess (PET-MAD or PET-OMat) where that lies near the starting structure, and from the starting structure too where the guess goes far. A few collinear magnetic orders are tried wherever a moment survives, and the relaxation keeps the starting symmetry unless such an order lowers it. All this is at 0 K, for perfectly ordered crystals, without zero-point energy, spin–orbit coupling, a Hubbard U or long-range dispersion forces. VASP gives the energies, forces and stresses, and our own optimiser moves the atoms and the cell, with the stress corrected for the finite cutoff. In our tests, runs on one structure settled in states up to 0.17 eV per atom apart, and volumes were up to 8% too small.", "caveats": ["In our tests on magnetic metals, MS2's runs in VASP on one structure settled in states up to 0.17 eV per atom apart."]}, "structure": {"origin_choice": 2, "cell": {"a": 7.237}, "sites": [["Y", "8a", 0.125, 0.125, 0.125], ["Fe", "16d", 0.5, 0.5, 0.5]], "relaxed_in": "MS2", "starting_structure": "a calculated one from the Materials Project", "before_relaxation": {"space_group": "Fd-3m", "origin_choice": 2, "cell": {"a": 7.349}, "sites": [["Y", "8a", 0.125, 0.125, 0.125], ["Fe", "16d", 0.5, 0.5, 0.5]]}}, "values": {"volume_Å3_per_atom": 15.8, "density_g_per_cm3": 7.03, "formation_energy_eV_per_atom": 0.07, "band_gap_eV": 0.0, "magnetic_order": "ferromagnetic", "net_spin_moment_μB_per_formula_unit": 3.5, "largest_atomic_spin_moment_μB": 2.12}, "notes_on_the_results": {"notes": ["Relaxed YFe₂: space group Fd-3m, 6 atoms in the primitive cell, 15.80 Å³ per atom, 7.03 g/cm³", "Neighbours: Y has 12 Fe at 3.00 Å and 4 Y at 3.13 Å. Fe has 6 Fe at 2.56 Å and 6 Y at 3.00 Å [icosahedron].", "Formation energy: 0.070 eV per atom, from hcp Y (space group P6_3/mmc, ferromagnetic in MS2, unlike the real metal) and ferromagnetic bcc Fe (space group Im-3m).", "Magnetism: ferromagnetic, with a net moment of 3.50 μB per formula unit (μ₀M = 0.862 T). The moments within atomic spheres, whose radii are about 0.4 of each atom's shortest bond and so grow with it, are Y −0.33, Fe 2.12 μB. The opposed moments on Y are too small to count in the order's name, and over 0.5 μB they would make it ferrimagnetic.", "This is the lowest state found from 12 collinear starts. On the structure relaxed from parallel spins, rougher runs with fewer k-points give the states these energies in meV per Fe, by the share of Fe–Fe pairs that are opposed: parallel, 0; 1/3 at 2.56 Å and 2/3 at 4.44 Å, +25; 1/4 at 2.56 Å and half at 4.44 Å, +49; 2/3 at 2.56 Å and 2/3 at 4.44 Å, +108. With each relaxed and with the full k-points, the best other state lies 18.9 meV per Fe higher. The list leaves out further states, from +191 up.", "Band gap (MS2): none, so it is a metal. The density of states at the Fermi level, averaged over about 0.1 eV, is 1.14 per eV per atom. Its spin polarisation is 48%, in favour of the minority spin."]}, "run_times": {"this_calculation": ["VASP, MS2 single point, 14 runs: from 2.4 min (6 atoms, 6×6×6 k-mesh, light settings) to 94 min (12 atoms, 108 k-points, spin-polarised, light settings) on 4 vCPUs, summing to 5.8 h.", "VASP, MS2 single point (12 atoms, 256 k-points, spin-polarised): 18 min on 16 vCPUs (Intel Xeon).", "The learned potential PET-OMat, finite-difference Hessian to precondition DFT's relaxation, 3 runs: from 7 s to 10 s (both of those: 6 atoms) on 4 vCPUs (AMD EPYC), summing to 25 s.", "VASP, MS2 relaxation, 3 runs (spin-polarised): from 8.5 min (6 atoms, 6×6×6 k-mesh, 3 steps) to 29 min (12 atoms, 96 k-points, 4 steps) on 16 vCPUs, summing to 56 min.", "VASP, MS2 single point with band energies (6 atoms, 8×8×8 k-mesh, bands at 68 k-points, spin-polarised): 9.5 min on 16 vCPUs (AMD EPYC).", "Together these used 45 vCPU-hours."]}}